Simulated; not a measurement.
{"formula": "Sc2Ga3Al", "space_group": "Fmmm", "property": "plasma frequency and Fermi velocity", "method": {"name": "r²SCAN", "program": "The DFT code and BoltzTraP2 26.3.1", "known_error": "In our tests on 28 metals, its plasma frequencies missed the measured ones by 13% in the median and were mostly too high, most of all in the magnets Fe and FeSn, at 1.7 and 2.6 times the measured."}, "notes": ["The sums over the Fermi surface are at 300 K, without spin–orbit coupling. The plasma frequency is Drude's, unscreened. All electrons are taken to have one mean free path λ, which isn't calculated. Correlations that make electrons heavier are left out."], "caution": "Some of these results are doubtful; see the notes after them.", "structure": {"cell": {"a": 6.531, "b": 8.642, "c": 14.953}, "sites": [["Sc", "8f", 0.25, 0.25, 0.25], ["Sc", "8g", 0.2476, 0, 0], ["Ga", "8i", 0, 0, 0.1663], ["Ga", "16m", 0, 0.2499, 0.4169], ["Al", "8i", 0, 0, 0.3335]], "relaxed_in": "r²SCAN", "starting_structure": "a calculated one from the Alexandria database"}, "values": {"plasma_frequency_eV": 4.26, "rms_fermi_velocity_1e5_m_per_s": 5.57, "resistivity_times_mean_free_path_1e-16_ohm_m2": 16.7, "lowest_plasma_frequency_eV": 3.66, "highest_plasma_frequency_eV": 5.12, "resistivity_times_mean_free_path_along_best_axis_1e-16_ohm_m2": 12.4, "resistivity_times_mean_free_path_along_worst_axis_1e-16_ohm_m2": 20.8}, "ground_state": {"method": "r²SCAN", "program": "dft", "energy_above_hull_meV_per_atom": 16, "magnetic_order": "none"}, "notes_on_the_results": {"notes": ["The plasma frequency is 5.12 eV along a, 3.86 along b and 3.66 along c, with a root mean square of 4.26. On their own k-mesh, these sums have 0.39 states per eV and atom at the Fermi level.", "The resistivity times λ is 12.4 × 10⁻¹⁶ Ω m² along a, 19.6 along b and 20.8 along c, with a harmonic mean of 16.7.", "A check of the slopes at some points suggests that the interpolation makes the plasma frequency about 4% too low."]}, "run_times": {"this_property": ["r²SCAN single point with band energies, 15 runs (12 atoms, 240 k-points): from 10 s (bands at 77 k-points) to 77 s (bands at 2,207 k-points) on 16 vCPUs (AMD EPYC), summing to 8.8 min.", "BoltzTraP2, band interpolation and Boltzmann transport, 5 runs (12 atoms, 7 bands): from 5 s (77 irreducible k-points) to 61 s (3,030 irreducible k-points) on 4 vCPUs (AMD EPYC), summing to 89 s.", "BoltzTraP2, band interpolation and Boltzmann transport (12 atoms, 7 bands, 8,826 irreducible k-points): 4.5 min on 32 vCPUs (AMD EPYC).", "Together these used 4.8 vCPU-hours."]}}